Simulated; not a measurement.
{"formula": "Ag2SbAsS4", "space_group": "Imma", "property": "orbital make-up of the electronic states", "method": {"name": "r²SCAN, with Löwdin's projections of the states", "program": "our DFT code", "known_error": "In our tests on 61 crystals, our DFT code and VASP agreed within 0.05 eV on a centre and 1 point on a share nine times in ten, but another choice of orbitals often changes a share by 10 to 60% of itself, and typically moves a centre by 0.1 eV, or by 0.3 for an early metal's d and 0.7 for a metal's p."}, "notes": ["Our DFT code projects the states on free atoms' orbitals, made orthogonal by Löwdin's method, and our own script averages over energy, so counts and shares are approximate.", "A shell's centre is the mean energy of the middle 80% of its filled states, over all its element's atoms, and its marks are the means around their 10% and 90% points. Its count includes its share of the bonds, so a formally empty shell has one too.", "Energies are from the Fermi level, and states are counted down to −12 eV, or −17 for Sb 5s, Sb 5p, As 4s, As 4p and S 3p. A shell may have gaps between its marks, so its centre is a mean and needn't be a level. Weight in a distant band can pull a mark far out, and the centre too.", "Densities of states are of both spins, and are converged to about 5%, except beside narrow peaks and in dips. Those at the Fermi level are averaged over about 0.1 eV, so beside a steep edge they take in its tail.", "The rest of the states lies in shells that aren't named, such as most elements' outer s, or in no orbital, as between the atoms. Most metals' empty p shells aren't projected on, so their neighbours' counts and shares take in part of that weight.", "These states are calculated without spin–orbit coupling, which would split Sb 5p.", "The remaining notes are on the crystal's structure and ground state.", "r²SCAN puts Cu's and Ag's filled d levels too high, so such a compound's gap is typically 0.6 to 1.1 eV too narrow, and can close."], "values": {"filled_shells": {"Ag 4d": {"electrons_per_atom": 9.8, "centre_eV": -4.14, "lower_mark_eV": -5.3, "upper_mark_eV": -2.6}, "Sb 5s": {"electrons_per_atom": 1.9, "centre_eV": -8.79, "lower_mark_eV": -13.8, "upper_mark_eV": -1.4}, "Sb 5p": {"electrons_per_atom": 2.3, "centre_eV": null, "lower_mark_eV": null, "upper_mark_eV": -2.2}, "As 4s": {"electrons_per_atom": 2.0, "centre_eV": -11.0, "lower_mark_eV": -15.3, "upper_mark_eV": -2.7}, "As 4p": {"electrons_per_atom": 2.5, "centre_eV": null, "lower_mark_eV": null, "upper_mark_eV": -2.6}, "S 3p": {"electrons_per_atom": 4.7, "centre_eV": -3.99, "lower_mark_eV": -7.0, "upper_mark_eV": -1.4}}, "states_at_the_fermi_level_per_eV_per_atom": 0.027, "mean_states_per_eV_per_atom_in_ranges_from_the_fermi_level": {"−1.5 to 0 eV": 0.27, "−0.3 to 0 eV": 0.069, "0 to 0.3 eV": 0.056, "0 to 1.5 eV": 0.31}, "shares_at_the_fermi_level_percent": {"S 3p": 31, "As 4p": 29, "Ag 4d": 6, "Sb 5s": 6, "Sb 5p": 4, "the rest": 25}, "states_at_the_fermi_level_per_eV_per_atom_of_its_element": {"Ag 4d": 0.007, "Sb 5s": 0.013, "Sb 5p": 0.008, "As 4s": 0.0, "As 4p": 0.062, "S 3p": 0.017}}, "structure": {"cell": {"a": 7.609, "b": 7.797, "c": 10.854}, "sites": [["Ag", "4a", 0, 0, 0], ["Ag", "4c", 0.25, 0.25, 0.25], ["Sb", "4b", 0, 0, 0.5], ["As", "4d", 0.25, 0.25, 0.75], ["S", "8h", 0, 0.0155, 0.7517], ["S", "8i", 0.2476, 0.25, 0.9935]], "relaxed_in": "r²SCAN", "starting_structure": "a calculated one from the Alexandria database"}, "ground_state": {"method": "r²SCAN", "program": "our DFT code", "energy_above_hull_meV_per_atom": 104, "magnetic_order": "none"}, "notes_on_the_results": {"notes": ["Part of Sb 5p lies far down, among the s bands, which pull its lower mark down to −13.8 eV, and can pull its centre too, which comes out at −5.78 eV, so neither is given as a value.", "Part of As 4p lies far down, among the s bands, which pull its lower mark down to −12.4 eV, and can pull its centre too, which comes out at −5.59 eV, so neither is given as a value.", "Within 1.5 eV of the Fermi level the density of states, per eV and atom and averaged over about 0.1 eV, is highest (0.54) at the upper end of that range. Within 1.5 eV of the Fermi level it is lowest (0.019) at −0.05 eV."]}, "run_times": {"this_property": ["Our DFT code, r²SCAN single point with density of states (16 atoms, 6×6×6 k-mesh, 11×11×11 k-mesh for the density of states): 43 s on 16 vCPUs (AMD EPYC)."]}}